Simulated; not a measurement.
{"formula": "Ba4P2S", "space_group": "Fd-3m", "property": "lattice thermal conductivity", "of": {"temperature_K": 600}, "method": {"name": "the phonons' Boltzmann equation with three-phonon, four-phonon and isotope scattering, and wave-like tunnelling between branches, on forces from r²SCAN+rVV10", "program": "The DFT code, phono3py 4.13 and FourPhonon 1.3, with our own scripts for the force constants", "known_error": "In our tests near 300 K, some in PBEsol, crystals that were too anharmonic for this method or had imaginary modes came out at 0.3 to 4 times the measured value."}, "notes": ["The crystal is taken as perfectly ordered, and any mixing of its elements on one kind of site, as in a solid solution, would usually lower the conductivity, and greatly if their masses differ widely.", "Wavevectors q are in the reciprocal axes of the conventional cell.", "The remaining notes are on the crystal's structure and ground state.", "The gap in r²SCAN+rVV10 is typically 20 to 30% too narrow, by our tests."], "caution": "Some of these results are doubtful; see the notes after them.", "structure": {"origin_choice": 2, "cell": {"a": 13.28}, "sites": [["Ba", "32e", 0.2395, 0.2395, 0.2395], ["P", "16c", 0, 0, 0], ["S", "8b", 0.375, 0.375, 0.375]], "relaxed_in": "r²SCAN+rVV10", "starting_structure": "a calculated one from the Alexandria database"}, "values": {"conductivity_W_per_m_K": null}, "ground_state": {"method": "r²SCAN+rVV10", "program": "dft", "energy_above_hull_meV_per_atom": 153, "magnetic_order": "none"}, "notes_on_the_results": {"notes": ["The conductivity isn't settled, since in displacements as large as thermal motion's at 600 K the cubic forces are 31.5% of the harmonic ones, and we trust force constants of the lattice at rest only up to 30%. Its phonons' widths are on average 6.2% of their frequencies. The fitted force constants give no imaginary phonon.", "The solution itself came to 1.18 W/(m K), as a mean over directions. That and the figures below may be far off, and count as no values. In our tests, crystals that were too anharmonic mostly came out at 0.4 to 0.9 times their measured conductivities, but CuI at 4 times. The force constants were fitted to the forces in 44 randomly displaced supercells, with Born charges found by perturbation theory with r²SCAN.", "The heat capacity is 0.98 MJ/(m³ K). In displacements as large as classical thermal motion's, the cubic forces are 31% of the harmonic ones. The strongest bonds set that figure, which says little of a loosely held atom. Over all the modes, most of which carry little heat, the phonons' widths are on average 6.2% of their frequencies. Four-phonon collisions make 11% of the scattering of those that carry the heat.", "Half of the heat is carried by phonons below 33 cm⁻¹, and nine tenths below 87, in a spectrum that reaches 253 and whose widest gap runs from 132 to 162. Half is carried by free paths of over 11 nm, in modes that hold 2.7% of the heat capacity. Half is carried by phonons that are faster than 1.6 km/s, and half by those that live longer than 6.4 ps. These medians follow whichever modes still carry the heat, so more scattering can raise them.", "By frequency, in steps of 20 cm⁻¹ from zero, the shares of the heat are 28, 30, 19, 11, 6 and 3%, with 3% above 120. By branch, counted from the lowest at each wavevector, the first 6 carry 15, 22, 18, 1, 9 and 8%, and the other 36 together 27%.", "These are the 8 modes with the largest shares of the heat on this mesh of 729 wavevectors, each with its number of equivalent wavevectors, its frequency, speed and lifetime, and their joint share: branch 3 at q = (1/9, 1/9, 1/9), ×8, 17 cm⁻¹, 3.4 km/s, 35 ps, 5.9%; branch 3 at q = (1/3, 1/9, 1/9), ×24, 29 cm⁻¹, 3.0 km/s, 11 ps, 3.2%; branch 3 at q = (2/9, 0, 0), ×6, 17 cm⁻¹, 3.0 km/s, 29 ps, 2.7%; branch 3 at q = (2/9, 2/9, 0), ×12, 26 cm⁻¹, 3.1 km/s, 14 ps, 2.4%; branch 1 at q = (1/3, 1/9, 1/9), ×24, 12 cm⁻¹, 1.7 km/s, 20 ps, 1.9%; branch 2 at q = (1/3, 1/3, 1/9), ×24, 19 cm⁻¹, 1.8 km/s, 20 ps, 1.9%; branch 2 at q = (5/9, 1/3, 1/9), ×48, 25 cm⁻¹, 1.6 km/s, 11 ps, 1.7%; branch 2 at q = (2/9, 2/9, 0), ×12, 13 cm⁻¹, 1.7 km/s, 34 ps, 1.6%. The modes nearest Γ also stand for the longer waves that the mesh misses, so their shares, and those of the lowest frequencies, depend on the mesh.", "It would be 11% higher without four-phonon scattering, the same with one isotope of each element, and 4% lower by relaxation times, which treat every collision as resisting the flow. Tunnelling between modes gives 17% of it, or 0.21 W/(m K), which is left out of the shares of the heat above. Our own correction for the longest sound waves, which phono3py's mesh samples poorly, gives 6% of the conductivity. In grains of 100 nm, whose walls scatter every phonon, it is 1.00 W/(m K), or 85% as much. That includes 0.20 W/(m K) of tunnelling, which was calculated again with the walls' scattering added to the modes' widths. Of the heat in those grains, tunnelling aside, half is carried below 40 cm⁻¹ and nine tenths below 93, and the lowest three branches carry 48%. Tunnelling isn't calculated again for the mean values without four-phonon scattering and with one isotope of each element, but is held at 0.21 W/(m K).", "By the fitted force constants, the lowest optical mode at Γ is 36 cm⁻¹, with 83% of its kinetic energy on Ba and 17% on P; and the lowest mode of the waves that double the cell, at L, is 21 cm⁻¹, moving the atoms mostly across the wavevector, with 87% of its kinetic energy on Ba and 10% on P. Under 40 cm⁻¹ the fit can be off by tens of cm⁻¹, and can hide a weak instability. A mode can be low because its atoms are heavy, so these shares needn't show which atom is held most loosely.", "At 600 K its phonons are strongly damped. Heat then also shifts their frequencies, which is left out, and can change the value by a third or more.", "A separate calculation of its harmonic spectrum, by frozen waves, found no imaginary mode at its own wavevectors.", "The remaining notes are on the crystal's structure and ground state.", "The crystal lies 153 meV per atom above another structure of this formula, one from our own calculations in space group I-42d."]}, "run_times": {"this_property": ["Drawing of randomly displaced supercells: 1 s on 4 vCPUs (AMD EPYC).", "r²SCAN+rVV10 single point, 48 runs: from 6 s (42 atoms, 4 k-points) to 44 s (70 atoms, 9 k-points) on 16 vCPUs (AMD EPYC), summing to 13 min.", "r²SCAN DFPT permittivity and Born charges with their ground state (14 atoms, 4×4×4 k-mesh, further k-points of its own for the field's response): 16 s on 16 vCPUs (AMD EPYC).", "phono3py and FourPhonon, phonon Boltzmann transport with three-phonon scattering and randomly sampled four-phonon processes, after a fit of force constants to given forces (14 atoms, 729 three-phonon q-points): 2.4 min on 16 vCPUs (AMD EPYC).", "Together these used 4.2 vCPU-hours."]}}